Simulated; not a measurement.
{"material": "amorphous SiO₂/largely crystalline HfO₂ with an oxide layer of 75% Ac and 25% Pm", "family": "dipole layers between amorphous silica and largely crystalline hafnia", "design": {"dopant": "Ac", "codopant": "Pm", "share": 25}, "added_cations_1e14_per_cm2": {"Ac": 5.44, "Pm": 1.81}, "method": "Learned potentials made this structure. NEP89 quenched the two films, and PET-MAD relaxed them, and then, with every mass set to 25 u, melted the middle of the stack at 5000 K, held it at 3200 K for 4.5 ps, cooled it to 1400 K in 9 ps and then to 100 K, and relaxed it. r²SCAN in our DFT code at 500 eV (PAW, Γ point, dipole correction) then relaxed it for up to 12 steps, towards 0.12 eV/Å. Atoms tagged 0 stayed where the potentials put them, and those tagged 2 moved as one body. The undoped stacks' and crystalline oxides' values were calculated beforehand in our DFT code, with the same PAW files. A threshold shift is the vacuum step of a blank, which is the same stack with a layer of HfO₂, less this stack's. The learned potential is poor for open 4f shells, so it melted La in place of Pm, and only the DFT relaxation tells the two apart. There Pm is trivalent, with its 4f electrons held in the core, so their levels are left out of the gap.", "check_against_measurements": "This method missed its check: for six elements, differences between mean shifts were 0.32 V off, where 0.25 was allowed and predicting no change gives 0.44. That supports a large change's direction, and not its size. The other quantities are unchecked. No measured shift was compared for Ac. No measured shift was compared for Pm.", "limits": "There is no silicon channel, gate metal or fixed charge, and the layer was put at the interface by hand. The potentials have no explicit long-range electrostatics. PET-MAD's energies favour large dipoles more than r²SCAN's do, so it probably exaggerates differences between layers. The slab's free faces can set its gap. The melt's height is fixed by an assumed volume for each oxide, which the added thickness mostly repeats.", "note": "This is one small glass. Its step scatters from glass to glass by 0.6 to 1.2 V, depending on the layer, so only the mean of many is a prediction. A state's shares are as our DFT code divides it among the atoms, and another division would give other shares.", "caution": "Some of these results are doubtful; see the notes after them.", "zero_of_the_shifts": "The blank only adds HfO₂ to HfO₂, which should shift nothing, yet its vacuum step lies 0.26 ± 0.05 V from that of the stack with no layer, for an unknown cause. So the zero of these shifts is unsure by about that much, and those from the blank were mostly more negative than the measured ones.", "threshold_shift_of_all_cells_V": {"mean": -0.536, "standard_error": 0.059, "cells": 127, "mean_from_the_stack_with_no_layer": -0.267}, "r2SCAN": {"vacuum_step_hafnia_less_silica_eV": -0.381, "slab_gap_eV": 3.778, "highest_filled_state_shares": {"O": 0.94, "Si": 0.0, "Hf": 0.04, "Ac": 0.02, "Pm": 0.01}, "lowest_empty_state_shares": {"O": 0.59, "Si": 0.08, "Hf": 0.02, "Ac": 0.31, "Pm": 0.0}, "threshold_shift_V": -0.367, "largest_force_left_eV_per_angstrom": 0.366, "dopants": {"Ac": {"effective_coordination_number": 6.1, "oxygen_bond_angstrom": 2.574, "share_of_its_oxygens_on_Si": 0.39, "share_of_its_oxygens_on_Hf": 0.61}, "Pm": {"effective_coordination_number": 6.15, "oxygen_bond_angstrom": 2.402, "share_of_its_oxygens_on_Si": 0.25, "share_of_its_oxygens_on_Hf": 0.75}}, "Si_O_Si_bridges": 43, "oxygens_on_one_Si": 10, "O_O_bonds": 0}, "structure_from_the_learned_potentials": {"cell_angstrom": [10.5, 10.5, 30.0], "elements": "O Si Si O Si Si O O O O O O O O Si Si O Si O O Si O Si O O O O O O O O O Si Si Si Si O Si O O O O O O O O O Si Si Si O O Si O Si Si Si O O Si O Si O O O O O O O O Si O O O O Hf O Hf Hf O O Hf O O Hf O O O O O O O O O Hf O O O O Hf Hf O Hf Hf Hf O O Hf O Hf O O Hf Hf Hf O Hf O Hf Hf O Hf O O O O O O O O O O O O Hf O O Hf O O Hf Hf O O Ac O Ac O O Ac Ac Pm O O O O O Ac O O Pm O Ac O", "tags": "00111101010010011110101010000111100000111001111110000100010111100000100121211221211121122222111212121221122221222221121211111112212111122221121211111111111111111111", "positions_angstrom": [[3.792, 8.636, 7.808], [7.759, 6.128, 6.075], [9.839, 1.249, 9.653], [6.322, 8.933, 12.465], [0.257, 8.722, 9.177], [2.374, 9.45, 11.247], [2.529, 9.743, 5.879], [4.085, 5.276, 10.018], [0.84, 8.974, 7.682], [9.851, 7.39, 9.119], [9.82, 1.981, 8.21], [0.315, 0.647, 6.19], [1.406, 8.373, 10.38], [5.934, 2.507, 5.784], [5.158, 8.145, 8.549], [4.53, 2.582, 11.264], [9.586, 1.378, 13.168], [3.179, 1.195, 9.197], [4.548, 1.405, 12.394], [5.305, 6.587, 8.167], [1.664, 10.242, 13.973], [7.894, 6.068, 7.686], [4.349, 5.493, 11.666], [7.062, 10.428, 5.738], [5.891, 2.55, 10.343], [6.581, 5.103, 5.626], [7.075, 1.338, 7.936], [5.059, 8.904, 5.501], [7.426, 7.683, 5.666], [5.184, 8.145, 10.128], [3.835, 9.124, 11.946], [3.207, 2.448, 10.263], [9.665, 2.26, 11.82], [0.003, 4.905, 6.214], [1.467, 10.311, 6.963], [2.9, 5.617, 6.008], [6.392, 8.9, 7.806], [5.436, 4.038, 6.092], [4.364, 2.806, 14.728], [2.97, 6.164, 12.163], [8.59, 1.671, 10.657], [0.161, 3.307, 6.06], [8.515, 2.015, 5.888], [5.688, 6.13, 12.298], [1.387, 10.088, 12.364], [0.416, 1.923, 10.735], [4.391, 3.923, 12.114], [9.648, 1.295, 14.811], [6.063, 1.308, 9.258], [7.073, 1.446, 6.318], [10.377, 5.223, 7.812], [4.625, 1.343, 8.516], [3.629, 8.592, 6.172], [8.963, 5.285, 10.129], [6.535, 8.962, 6.167], [9.963, 1.967, 6.59], [4.356, 5.309, 8.431], [2.607, 1.064, 14.194], [9.2, 5.596, 5.492], [4.244, 1.376, 14.014], [2.932, 10.417, 10.119], [5.424, 9.315, 11.232], [10.021, 10.129, 9.568], [1.372, 5.433, 5.54], [4.016, 4.548, 5.421], [2.956, 5.472, 7.633], [5.168, 4.098, 7.707], [2.117, 0.875, 8.037], [9.69, 3.816, 12.204], [3.246, 7.139, 5.6], [9.157, 5.873, 8.665], [6.003, 0.014, 10.265], [4.266, 7.39, 24.579], [3.49, 4.57, 17.124], [0.769, 10.204, 24.534], [5.896, 10.028, 20.328], [0.816, 7.959, 16.448], [0.768, 3.585, 23.044], [4.269, 8.836, 23.057], [6.422, 1.36, 19.444], [6.021, 5.0, 22.563], [2.552, 4.758, 20.453], [5.918, 3.937, 18.879], [0.73, 3.793, 20.908], [4.268, 3.584, 23.047], [2.491, 3.118, 19.11], [8.588, 6.127, 17.461], [6.02, 10.25, 22.573], [0.768, 4.95, 24.52], [7.766, 10.204, 24.534], [7.77, 4.951, 24.52], [2.519, 4.998, 22.564], [4.334, 3.676, 20.944], [0.949, 1.292, 17.608], [2.5, 9.859, 20.431], [7.766, 2.146, 24.575], [7.142, 6.634, 19.717], [7.766, 7.391, 24.578], [4.622, 1.931, 17.276], [6.017, 6.246, 24.15], [7.01, 7.44, 17.679], [4.266, 2.144, 24.578], [0.768, 8.838, 23.06], [0.557, 2.382, 19.341], [7.793, 2.868, 19.092], [2.519, 2.47, 22.762], [9.518, 7.723, 22.768], [7.768, 8.837, 23.058], [9.517, 10.25, 22.578], [5.897, 5.273, 20.428], [6.017, 7.723, 22.767], [2.518, 10.251, 22.575], [9.517, 6.245, 24.15], [9.516, 1.003, 24.159], [2.518, 6.246, 24.15], [2.202, 9.277, 18.501], [9.634, 10.118, 20.436], [0.768, 2.146, 24.574], [0.656, 9.739, 17.348], [6.018, 0.999, 24.156], [3.112, 6.523, 15.197], [1.246, 6.862, 14.844], [0.54, 5.197, 15.798], [4.273, 8.879, 20.931], [9.677, 9.368, 18.546], [4.019, 0.695, 20.067], [7.741, 4.026, 20.766], [9.517, 2.471, 22.764], [4.272, 10.202, 24.531], [6.168, 9.162, 18.565], [4.269, 4.95, 24.52], [5.498, 6.382, 17.21], [7.66, 3.086, 17.075], [0.695, 8.817, 20.942], [9.168, 4.475, 16.378], [9.519, 4.998, 22.562], [6.016, 2.471, 22.763], [7.767, 3.585, 23.045], [2.519, 7.724, 22.767], [4.105, 6.052, 19.955], [4.478, 2.405, 19.164], [2.518, 1.001, 24.157], [7.793, 9.335, 20.893], [0.768, 7.39, 24.578], [4.882, 8.135, 14.221], [6.652, 8.532, 15.984], [3.116, 6.825, 17.766], [8.397, 0.652, 15.526], [7.889, 4.934, 14.899], [8.102, 5.608, 12.679], [9.596, 5.902, 20.034], [6.466, 0.294, 16.631], [1.438, 5.995, 19.376], [0.396, 0.106, 14.996], [2.291, 8.85, 14.421], [9.724, 3.803, 18.515], [1.001, 0.775, 20.432], [0.954, 5.531, 11.156], [5.005, 0.137, 14.711], [0.091, 6.517, 13.061], [5.602, 4.172, 16.321], [9.158, 1.476, 19.716], [2.151, 3.009, 16.157], [10.125, 2.717, 15.418]]}, "structure_after_r2SCAN": {"cell_angstrom": [10.5, 10.5, 30.0], "elements": "O Si Si O Si Si O O O O O O O O Si Si O Si O O Si O Si O O O O O O O O O Si Si Si Si O Si O O O O O O O O O Si Si Si O O Si O Si Si Si O O Si O Si O O O O O O O O Si O O O O Hf O Hf Hf O O Hf O O Hf O O O O O O O O O Hf O O O O Hf Hf O Hf Hf Hf O O Hf O Hf O O Hf Hf Hf O Hf O Hf Hf O Hf O O O O O O O O O O O O Hf O O Hf O O Hf Hf O O Ac O Ac O O Ac Ac Pm O O O O O Ac O O Pm O Ac O", "tags": "00111101010010011110101010000111100000111001111110000100010111100000100121211221211121122222111212121221122221222221121211111112212111122221121211111111111111111111", "positions_angstrom": [[3.792, 8.636, 7.808], [7.759, 6.128, 6.075], [9.653, 1.146, 9.599], [6.384, 8.753, 12.43], [0.239, 8.668, 9.157], [2.432, 9.339, 11.108], [2.529, 9.743, 5.879], [4.044, 5.24, 9.996], [0.84, 8.974, 7.682], [9.741, 7.41, 9.053], [9.82, 1.981, 8.21], [0.315, 0.647, 6.19], [1.434, 8.346, 10.241], [5.934, 2.507, 5.784], [5.158, 8.145, 8.549], [4.409, 2.526, 11.231], [8.884, 0.984, 13.026], [3.192, 1.138, 9.173], [4.415, 1.302, 12.287], [5.305, 6.587, 8.167], [1.645, 10.029, 13.77], [7.894, 6.068, 7.686], [4.007, 5.412, 11.65], [7.062, 10.428, 5.738], [5.796, 2.535, 10.349], [6.581, 5.103, 5.626], [7.075, 1.338, 7.936], [5.059, 8.904, 5.501], [7.426, 7.683, 5.666], [5.282, 8.074, 10.112], [3.854, 8.994, 11.877], [3.068, 2.387, 10.228], [9.035, 1.999, 11.785], [0.003, 4.905, 6.214], [1.467, 10.311, 6.963], [2.9, 5.617, 6.008], [6.392, 8.9, 7.806], [5.436, 4.038, 6.092], [4.116, 2.78, 14.464], [2.519, 5.864, 12.04], [8.235, 1.436, 10.407], [0.161, 3.307, 6.06], [8.515, 2.015, 5.888], [5.226, 6.165, 12.383], [1.431, 10.04, 12.161], [-0.012, 1.861, 10.861], [4.213, 3.851, 12.066], [9.424, 0.944, 14.607], [6.073, 1.277, 9.294], [7.073, 1.446, 6.318], [10.377, 5.223, 7.812], [4.625, 1.343, 8.516], [3.629, 8.592, 6.172], [8.941, 5.196, 10.073], [6.535, 8.962, 6.167], [9.963, 1.967, 6.59], [4.356, 5.309, 8.431], [2.555, 0.833, 14.147], [9.2, 5.596, 5.492], [4.147, 1.268, 13.92], [3.073, 10.305, 10.022], [5.464, 9.217, 11.248], [9.956, 10.069, 9.522], [1.372, 5.433, 5.54], [4.016, 4.548, 5.421], [2.956, 5.472, 7.633], [5.168, 4.098, 7.707], [2.117, 0.875, 8.037], [8.98, 3.528, 12.171], [3.246, 7.139, 5.6], [9.157, 5.873, 8.665], [5.965, -0.035, 10.277], [3.768, 7.017, 23.973], [3.339, 4.218, 17.167], [0.27, 9.832, 23.928], [5.343, 9.737, 19.756], [0.11, 7.771, 15.725], [0.27, 3.212, 22.438], [3.77, 8.463, 22.451], [5.968, 1.036, 18.866], [5.522, 4.627, 21.957], [2.122, 4.358, 19.802], [5.591, 3.652, 18.314], [0.275, 3.484, 20.318], [3.769, 3.211, 22.44], [1.975, 2.632, 18.564], [8.264, 5.79, 17.058], [5.521, 9.877, 21.967], [0.269, 4.577, 23.913], [7.267, 9.831, 23.928], [7.272, 4.578, 23.913], [2.02, 4.626, 21.957], [3.898, 3.314, 20.33], [0.437, 0.966, 17.116], [1.964, 9.574, 19.778], [7.267, 1.773, 23.969], [6.715, 6.331, 19.209], [7.267, 7.018, 23.972], [4.324, 1.555, 16.713], [5.518, 5.873, 23.543], [6.801, 7.247, 17.218], [3.767, 1.771, 23.971], [0.27, 8.465, 22.454], [0.046, 1.976, 18.811], [7.368, 2.54, 18.564], [2.02, 2.097, 22.156], [9.02, 7.35, 22.162], [7.269, 8.464, 22.452], [9.018, 9.877, 21.972], [5.478, 4.96, 19.886], [5.518, 7.35, 22.16], [2.018, 9.878, 21.969], [9.018, 5.872, 23.543], [9.018, 0.63, 23.552], [2.019, 5.873, 23.543], [1.51, 8.992, 17.904], [9.099, 9.705, 19.855], [0.269, 1.774, 23.968], [-0.123, 9.459, 16.719], [5.518, 0.626, 23.55], [2.738, 6.123, 15.045], [0.938, 6.562, 14.433], [0.158, 4.905, 15.364], [3.726, 8.565, 20.308], [8.976, 8.861, 18.001], [3.512, 0.38, 19.387], [7.284, 3.651, 20.25], [9.018, 2.098, 22.158], [3.773, 9.829, 23.925], [5.629, 8.874, 18.002], [3.77, 4.577, 23.914], [5.268, 6.302, 16.476], [7.233, 2.662, 16.507], [0.183, 8.429, 20.344], [8.804, 4.164, 15.93], [9.02, 4.626, 21.956], [5.517, 2.098, 22.157], [7.268, 3.212, 22.439], [2.02, 7.352, 22.161], [3.69, 5.756, 19.578], [4.046, 2.139, 18.514], [2.019, 0.628, 23.551], [7.252, 8.999, 20.326], [0.269, 7.018, 23.972], [4.741, 7.9, 14.182], [6.694, 8.426, 15.621], [2.883, 6.71, 17.45], [8.6, 0.105, 15.705], [7.424, 4.744, 14.592], [7.785, 5.727, 12.479], [9.224, 5.583, 19.515], [6.321, 0.098, 16.382], [1.066, 5.633, 18.742], [0.254, -0.091, 14.537], [2.216, 8.613, 14.21], [9.248, 3.443, 17.993], [0.438, 0.42, 19.972], [0.65, 4.609, 11.166], [5.043, 0.069, 14.497], [-0.25, 6.109, 12.762], [5.338, 3.992, 15.953], [8.645, 1.053, 19.107], [1.862, 2.893, 15.881], [9.808, 2.451, 15.003]]}, "notes_on_the_results": {"known_limit": "Where our DFT code holds a lanthanide's 4f shell in the core, it uses pslibrary's PAW files with an added f projector. That projector was set by agreement with VASP, so a repeat in VASP isn't wholly independent. "}, "run_times": ["melt and quench of 2 cells with the learned potential PET-MAD, 64 runs (164 atoms): 2,032 to 6,404 s each on 4 vCPUs (AMD EPYC, Intel Xeon).", "r²SCAN relaxation in our DFT code, 127 runs (164 atoms): 385 to 2,608 s each on 16 vCPUs (AMD EPYC, Intel Xeon).", "HSE06 single point in our DFT code, 4 runs (164 atoms): 927 to 1,540 s each on 16 vCPUs (AMD EPYC)."]}